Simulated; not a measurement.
{"series": "Responses to fields and strains: ZrO2 with 2 X on cation sites and 1 uncompensated anion vacancy, in a cell of 32 formula units, stress-free", "what_changes": "the element X", "about": "These values are gathered from the members' own records, and the series may have further members that aren't given here. A pair of members is compared in the methods that have both. The methods disagree on it if two put it in opposite orders, each by more than any stated margin, and it's otherwise too close to tell if one is within that margin. Signs are counted likewise. A percentage is null where the mean size is within the margin. Agreement between methods doesn't show that they're right.", "quantities": [{"quantity": "the polar phase's mean static permittivity", "methods_and_checks": ["DFT, for one domain at 0 K, from structures that the learned potential PET-MAD proposed. Each functional has its own relaxations. Against measurements, the static permittivity of stress-free cells in r²SCAN+rVV10 had errors of −31 to +145% (8 values) in HfO2 and its alloys and −11 to +27% (6 values) in ZrO2 and its alloys."], "members": [{"member": "Si", "r²SCAN+rVV10": 25.1, "r²SCAN": 25.8, "PBEsol": 26.3, "LDA": 24.9, "HSE06": 24.8}, {"member": "Ge", "r²SCAN+rVV10": 26.4, "r²SCAN": 26.7, "PBEsol": 29.2, "LDA": 27.8, "HSE06": 25.6}, {"member": "Sn", "r²SCAN+rVV10": 25.6, "r²SCAN": 26.5, "PBEsol": 27.0, "LDA": 25.2, "HSE06": 25.5}], "agreement": {"margin": 0.3, "all methods": {"on_each_member's_sign": {"agree": 3, "disagree": 0}, "on_each_pair's_order": {"agree": 1, "disagree": 0, "too_close_to_tell": 2}}, "r²SCAN against r²SCAN+rVV10": {"on_each_member's_sign": {"agree": 3, "disagree": 0}, "on_each_pair's_order": {"agree": 2, "disagree": 0, "too_close_to_tell": 1}, "mean_difference": 0.633, "mean_absolute_difference_as_percent_of_the_mean_size": 2.5, "mean_absolute_difference_in_changes_between_members_as_percent_of_their_mean_size": 46.2}, "PBEsol against r²SCAN+rVV10": {"on_each_member's_sign": {"agree": 3, "disagree": 0}, "on_each_pair's_order": {"agree": 3, "disagree": 0}, "mean_difference": 1.8, "mean_absolute_difference_as_percent_of_the_mean_size": 7.0, "mean_absolute_difference_in_changes_between_members_as_percent_of_their_mean_size": 123.1}, "LDA against r²SCAN+rVV10": {"on_each_member's_sign": {"agree": 3, "disagree": 0}, "on_each_pair's_order": {"agree": 2, "disagree": 0, "too_close_to_tell": 1}, "mean_difference": 0.267, "mean_absolute_difference_as_percent_of_the_mean_size": 2.6, "mean_absolute_difference_in_changes_between_members_as_percent_of_their_mean_size": 138.5}, "HSE06 against r²SCAN+rVV10": {"on_each_member's_sign": {"agree": 3, "disagree": 0}, "on_each_pair's_order": {"agree": 2, "disagree": 0, "too_close_to_tell": 1}, "mean_difference": -0.4, "mean_absolute_difference_as_percent_of_the_mean_size": 1.6, "mean_absolute_difference_in_changes_between_members_as_percent_of_their_mean_size": 53.8}}}, {"quantity": "the polar phase's e33, in C/m²", "methods_and_checks": ["DFT, for one domain at 0 K, from structures that the learned potential PET-MAD proposed. Each functional has its own relaxations. Signs are for an axis along the polarisation, as counted from the fluorite structure. This quantity wasn't checked against measurements in HfO2 or ZrO2."], "members": [{"member": "Si", "r²SCAN+rVV10": -1.59, "r²SCAN": -1.49, "PBEsol": -1.52, "LDA": -1.64, "HSE06": -1.49}, {"member": "Ge", "r²SCAN+rVV10": -1.82, "r²SCAN": -1.58, "PBEsol": -1.8, "LDA": -1.89, "HSE06": -1.46}, {"member": "Sn", "r²SCAN+rVV10": -1.67, "r²SCAN": -1.49, "PBEsol": -1.54, "LDA": -1.75, "HSE06": -1.37}], "agreement": {"margin": 0.015, "all methods": {"on_each_member's_sign": {"agree": 3, "disagree": 0}, "on_each_pair's_order": {"agree": 1, "disagree": 2}}, "r²SCAN against r²SCAN+rVV10": {"on_each_member's_sign": {"agree": 3, "disagree": 0}, "on_each_pair's_order": {"agree": 2, "disagree": 0, "too_close_to_tell": 1}, "mean_difference": 0.173, "mean_absolute_difference_as_percent_of_the_mean_size": 10.2, "mean_absolute_difference_in_changes_between_members_as_percent_of_their_mean_size": 60.9}, "PBEsol against r²SCAN+rVV10": {"on_each_member's_sign": {"agree": 3, "disagree": 0}, "on_each_pair's_order": {"agree": 3, "disagree": 0}, "mean_difference": 0.0733, "mean_absolute_difference_as_percent_of_the_mean_size": 4.3, "mean_absolute_difference_in_changes_between_members_as_percent_of_their_mean_size": 47.8}, "LDA against r²SCAN+rVV10": {"on_each_member's_sign": {"agree": 3, "disagree": 0}, "on_each_pair's_order": {"agree": 3, "disagree": 0}, "mean_difference": -0.0667, "mean_absolute_difference_as_percent_of_the_mean_size": 3.9, "mean_absolute_difference_in_changes_between_members_as_percent_of_their_mean_size": 13.0}, "HSE06 against r²SCAN+rVV10": {"on_each_member's_sign": {"agree": 3, "disagree": 0}, "on_each_pair's_order": {"agree": 1, "disagree": 2}, "mean_difference": 0.253, "mean_absolute_difference_as_percent_of_the_mean_size": 15.0, "mean_absolute_difference_in_changes_between_members_as_percent_of_their_mean_size": 113.0}}}, {"quantity": "the polar phase's d33 with its plane clamped, in pm/V", "methods_and_checks": ["DFT, for one domain at 0 K, from structures that the learned potential PET-MAD proposed. Each functional has its own relaxations. Signs are for an axis along the polarisation, as counted from the fluorite structure. This quantity wasn't checked against measurements in HfO2 or ZrO2."], "members": [{"member": "Si", "r²SCAN+rVV10": -4.42, "r²SCAN": -4.19, "PBEsol": -4.4, "LDA": -4.53, "HSE06": -4.16}, {"member": "Ge", "r²SCAN+rVV10": -5.17, "r²SCAN": -4.46, "PBEsol": -5.27, "LDA": -5.25, "HSE06": -3.97}, {"member": "Sn", "r²SCAN+rVV10": -4.7, "r²SCAN": -4.19, "PBEsol": -4.5, "LDA": -4.92, "HSE06": -3.7}], "agreement": {"margin": 0.05, "all methods": {"on_each_member's_sign": {"agree": 3, "disagree": 0}, "on_each_pair's_order": {"agree": 1, "disagree": 2}}, "r²SCAN against r²SCAN+rVV10": {"on_each_member's_sign": {"agree": 3, "disagree": 0}, "on_each_pair's_order": {"agree": 2, "disagree": 0, "too_close_to_tell": 1}, "mean_difference": 0.483, "mean_absolute_difference_as_percent_of_the_mean_size": 10.1, "mean_absolute_difference_in_changes_between_members_as_percent_of_their_mean_size": 64.0}, "PBEsol against r²SCAN+rVV10": {"on_each_member's_sign": {"agree": 3, "disagree": 0}, "on_each_pair's_order": {"agree": 3, "disagree": 0}, "mean_difference": 0.04, "mean_absolute_difference_as_percent_of_the_mean_size": 2.2, "mean_absolute_difference_in_changes_between_members_as_percent_of_their_mean_size": 40.0}, "LDA against r²SCAN+rVV10": {"on_each_member's_sign": {"agree": 3, "disagree": 0}, "on_each_pair's_order": {"agree": 3, "disagree": 0}, "mean_difference": -0.137, "mean_absolute_difference_as_percent_of_the_mean_size": 2.9, "mean_absolute_difference_in_changes_between_members_as_percent_of_their_mean_size": 18.7}, "HSE06 against r²SCAN+rVV10": {"on_each_member's_sign": {"agree": 3, "disagree": 0}, "on_each_pair's_order": {"agree": 1, "disagree": 2}, "mean_difference": 0.82, "mean_absolute_difference_as_percent_of_the_mean_size": 17.2, "mean_absolute_difference_in_changes_between_members_as_percent_of_their_mean_size": 125.3}}}, {"quantity": "the tetragonal phase's mean static permittivity", "methods_and_checks": ["DFT, for one domain at 0 K, from structures that the learned potential PET-MAD proposed. Each functional has its own relaxations. Against measurements, the static permittivity of stress-free cells in r²SCAN+rVV10 had errors of −31 to +145% (8 values) in HfO2 and its alloys and −11 to +27% (6 values) in ZrO2 and its alloys."], "members": [{"member": "Si", "note": "In r²SCAN and HSE06 the tetragonal cell has distorted with the cell's own period, and only 57 to 72% of the Hf and Zr that could have eight bonds keep them. That can halve its permittivity. The other methods are in a less distorted form.", "r²SCAN+rVV10": 39.9, "r²SCAN": 45.3, "PBEsol": 42.1, "LDA": 34.4, "HSE06": 37.1}, {"member": "Ge", "r²SCAN+rVV10": 39.4, "r²SCAN": 41.9, "PBEsol": 42.4, "LDA": 36.3, "HSE06": 40.1}, {"member": "Sn", "note": "In HSE06 the tetragonal cell has distorted with the cell's own period, and only 69% of the Hf and Zr that could have eight bonds keep them. That can halve its permittivity. The other methods are in a less distorted form.", "r²SCAN+rVV10": 48.0, "r²SCAN": 53.9, "PBEsol": 51.8, "LDA": 40.9, "HSE06": 38.0}], "agreement": {"margin": 0.4, "all methods": {"on_each_member's_sign": {"agree": 3, "disagree": 0}, "on_each_pair's_order": {"agree": 1, "disagree": 2}}, "r²SCAN against r²SCAN+rVV10": {"on_each_member's_sign": {"agree": 3, "disagree": 0}, "on_each_pair's_order": {"agree": 3, "disagree": 0}, "mean_difference": 4.6, "mean_absolute_difference_as_percent_of_the_mean_size": 10.8, "mean_absolute_difference_in_changes_between_members_as_percent_of_their_mean_size": 39.5}, "PBEsol against r²SCAN+rVV10": {"on_each_member's_sign": {"agree": 3, "disagree": 0}, "on_each_pair's_order": {"agree": 2, "disagree": 0, "too_close_to_tell": 1}, "mean_difference": 3.0, "mean_absolute_difference_as_percent_of_the_mean_size": 7.1, "mean_absolute_difference_in_changes_between_members_as_percent_of_their_mean_size": 18.6}, "LDA against r²SCAN+rVV10": {"on_each_member's_sign": {"agree": 3, "disagree": 0}, "on_each_pair's_order": {"agree": 2, "disagree": 1}, "mean_difference": -5.23, "mean_absolute_difference_as_percent_of_the_mean_size": 12.3, "mean_absolute_difference_in_changes_between_members_as_percent_of_their_mean_size": 46.5}, "HSE06 against r²SCAN+rVV10": {"on_each_member's_sign": {"agree": 3, "disagree": 0}, "on_each_pair's_order": {"agree": 1, "disagree": 2}, "mean_difference": -4.03, "mean_absolute_difference_as_percent_of_the_mean_size": 10.6, "mean_absolute_difference_in_changes_between_members_as_percent_of_their_mean_size": 124.4}}}, {"quantity": "the monoclinic phase's mean static permittivity", "methods_and_checks": ["DFT, for one domain at 0 K, from structures that the learned potential PET-MAD proposed. Each functional has its own relaxations. Against measurements, the static permittivity of stress-free cells in r²SCAN+rVV10 had errors of −31 to +145% (8 values) in HfO2 and its alloys and −11 to +27% (6 values) in ZrO2 and its alloys."], "members": [{"member": "Si", "r²SCAN+rVV10": 19.2, "r²SCAN": 19.6, "PBEsol": 20.1, "LDA": 19.8, "HSE06": 19.0}, {"member": "Ge", "r²SCAN+rVV10": 19.5, "r²SCAN": 19.8, "PBEsol": 20.5, "LDA": 19.4, "HSE06": 19.0}, {"member": "Sn", "r²SCAN+rVV10": 20.4, "r²SCAN": 20.7, "PBEsol": 21.4, "LDA": 20.3, "HSE06": 19.9}], "agreement": {"margin": 0.2, "all methods": {"on_each_member's_sign": {"agree": 3, "disagree": 0}, "on_each_pair's_order": {"agree": 2, "disagree": 1}}, "r²SCAN against r²SCAN+rVV10": {"on_each_member's_sign": {"agree": 3, "disagree": 0}, "on_each_pair's_order": {"agree": 2, "disagree": 0, "too_close_to_tell": 1}, "mean_difference": 0.333, "mean_absolute_difference_as_percent_of_the_mean_size": 1.7, "mean_absolute_difference_in_changes_between_members_as_percent_of_their_mean_size": 8.3}, "PBEsol against r²SCAN+rVV10": {"on_each_member's_sign": {"agree": 3, "disagree": 0}, "on_each_pair's_order": {"agree": 3, "disagree": 0}, "mean_difference": 0.967, "mean_absolute_difference_as_percent_of_the_mean_size": 4.9, "mean_absolute_difference_in_changes_between_members_as_percent_of_their_mean_size": 8.3}, "LDA against r²SCAN+rVV10": {"on_each_member's_sign": {"agree": 3, "disagree": 0}, "on_each_pair's_order": {"agree": 2, "disagree": 1}, "mean_difference": 0.133, "mean_absolute_difference_as_percent_of_the_mean_size": 1.4, "mean_absolute_difference_in_changes_between_members_as_percent_of_their_mean_size": 58.3}, "HSE06 against r²SCAN+rVV10": {"on_each_member's_sign": {"agree": 3, "disagree": 0}, "on_each_pair's_order": {"agree": 2, "disagree": 0, "too_close_to_tell": 1}, "mean_difference": -0.4, "mean_absolute_difference_as_percent_of_the_mean_size": 2.0, "mean_absolute_difference_in_changes_between_members_as_percent_of_their_mean_size": 25.0}}}]}